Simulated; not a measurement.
{"formula": "YF3", "space_group": "Pnma", "property": "surface energy and band edges", "of": {"face": "(0 0 1)", "termination": "2 F, with F at 0.14 Å beneath it as cut"}, "method": {"name": "r²SCAN on a slab, with HSE06 for the band edges that are marked so", "program": "dft", "known_error": "In our tests on ten faces, ionisation energies were on average 0.4 eV off in HSE06 and 0.8 in r²SCAN, and up to 1.1 and 1.7 too low (MgO), and seven faces' affinities 0.3 and 0.4 eV off on average, and up to 0.9 and 1.2; the surface energy is untested."}, "notes": ["The band edges are the crystal's own, and leave out the face's states in the gap.", "The cut breaks 18.3 Y–F (2.29 to 2.50 Å) bonds per nm², for the two new faces together.", "The slab is bare and stoichiometric. A learned potential (PET-OMat) chose its cut and starting positions, from which r²SCAN relaxed it, with its middle held. A reconstruction may have been missed.", "The remaining notes are on the crystal's structure and ground state.", "The gap of a halide in r²SCAN is typically 25 to 35% too narrow, by our tests."], "caution": "Some of these results are doubtful; see the notes after them.", "structure": {"cell": {"a": 6.376, "b": 6.863, "c": 4.377}, "sites": [["Y", "4c", 0.1311, 0.25, 0.062], ["F", "4c", 0.4774, 0.25, 0.9118], ["F", "8d", 0.1653, 0.5632, 0.8796]], "relaxed_in": "r²SCAN", "starting_structure": "a measured one from the Crystallography Open Database", "slab": {"atoms": 80, "thickness_A": 21.9, "surface_cell": {"a": 6.38, "b": 6.86, "gamma": 90.0}}}, "values": {"surface_energy_J_per_m2": 0.86, "ionisation_energy_eV": 8.98, "electron_affinity_eV": 0.3, "ionisation_energy_hse06_eV": 10.09, "electron_affinity_hse06_eV": -0.16, "gap_at_face_eV": 7.38, "filled_surface_states_above_valence_top_eV": 0.54, "empty_surface_states_below_conduction_bottom_eV": 0.75, "tensile_surface_stress_averaged_over_directions_N_per_m": 0.9, "outer_atoms_move_out_from_slab_middle_A": {"F": 0.4}}, "ground_state": {"method": "r²SCAN", "program": "dft", "energy_above_hull_meV_per_atom": 0, "magnetic_order": "none"}, "notes_on_the_results": {"notes": ["The gap is wider than any in our tests, so the band edges may be off by more than in those."]}, "run_times": {"this_property": ["The learned potential PET-OMat, first guess at the structure, which DFT may not use (16 atoms): 11 s on 4 vCPUs (AMD EPYC).", "The learned potential PET-OMat, screening and relaxations of candidate slabs, 3 runs (at most 128 atoms): from 55 s (1 face) to 5.6 min (13 faces) on 16 vCPUs, summing to 7.8 min.", "r²SCAN relaxation in a fixed cell, 6 runs (cell with vacuum): from 14 s (48 atoms, 12 k-points, 2 steps) to 3.6 min (48 atoms, 9 k-points, 9 steps) on 16 vCPUs, summing to 13 min.", "r²SCAN single point, 5 runs (cell with vacuum): from 10 s (32 atoms, 20 k-points) to 59 s (80 atoms, 9 k-points) on 16 vCPUs, summing to 2.7 min.", "r²SCAN single point, 7 runs: from 5 s (16 atoms, 80 k-points) to 57 s (48 atoms, 12 k-points, cell with vacuum) on 4 vCPUs (AMD EPYC), summing to 2.2 min.", "r²SCAN single point with band energies, 3 runs (cell with vacuum): from 25 s (48 atoms, 20 k-points, bands at 26 k-points) to 3.1 min (80 atoms, 12 k-points, bands at 16 k-points) on 16 vCPUs (AMD EPYC), summing to 6.3 min.", "r²SCAN single point with band energies, 2 runs (16 atoms, bands at 1 k-point): 3 s (45 k-points) and 4 s (54 k-points) on 4 vCPUs (AMD EPYC).", "HSE06 single point with band energies (16 atoms, 45 k-points, bands at 2 k-points): 37 s on 16 vCPUs (Intel Xeon).", "HSE06 single point, 3 runs (cell with vacuum): from 69 s (32 atoms, 6 k-points) to 5.2 min (48 atoms, 4 k-points) on 16 vCPUs (AMD EPYC), summing to 10 min.", "Together these used 11 vCPU-hours.", "These runs were for 3 cuts of its faces together."]}}